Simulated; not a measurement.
{"formula": "Sr2Pd4In3", "space_group": "Cmce", "property": "electric field gradients and quadrupole couplings", "method": {"name": "r²SCAN", "program": "our DFT code", "known_error": "In our tests on 74 crystals, 83 quadrupole couplings of various elements lay typically 10% from the measured ones, and within 25% four times in five, though small ones can be far off."}, "notes": ["The gradients are for atoms at rest. Vzz is the tensor's principal value of largest size. A coupling is the size of eQVzz/h, for the isotope's tabulated quadrupole moment Q (Stone, IAEA, INDC(NDS)-0833, 2021). A site's number counts its element's sites in the structure's order.", "Spin–orbit coupling is left out, which can move the gradients at and beside In. In our tests it moved some heavy elements' by next to nothing, and Bi's in Bi₂Se₃ by over half."], "caution": "Some of these results are doubtful; see the notes after them.", "values": {"sites": {"Sr": {"Vzz_1e21_V_per_m2": 2.23, "asymmetry": 0.58, "isotope": "87Sr", "quadrupole_coupling_size_MHz": 16.4, "highest_NQR_line_MHz": 2.66}, "Pd1": {"Vzz_1e21_V_per_m2": 9.04, "asymmetry": 0.47, "isotope": "105Pd", "quadrupole_coupling_size_MHz": 144, "highest_NQR_line_MHz": 41.6}, "Pd2": {"Vzz_1e21_V_per_m2": -4.9, "asymmetry": 0.21, "isotope": "105Pd", "quadrupole_coupling_size_MHz": 78.2, "highest_NQR_line_MHz": 23.2}, "In1": {"Vzz_1e21_V_per_m2": -10.3, "asymmetry": 0.94, "Vzz_axis": "at 35° to its shortest bond (to Pd)", "isotope": "115In", "quadrupole_coupling_size_MHz": 192, "highest_NQR_line_MHz": 29.6}, "In2": {"Vzz_1e21_V_per_m2": 4.28, "asymmetry": 0.88, "Vzz_axis": "towards a neighbouring In", "isotope": "115In", "quadrupole_coupling_size_MHz": 79.8, "highest_NQR_line_MHz": 12.4}}}, "structure": {"cell": {"a": 6.141, "b": 16.696, "c": 7.682}, "sites": [["Sr", "8f", 0, 0.1036, 0.4165], ["Pd", "8e", 0.25, 0.4303, 0.25], ["Pd", "8f", 0, 0.1721, 0.0168], ["In", "4a", 0, 0, 0], ["In", "8e", 0.25, 0.2661, 0.25]], "relaxed_in": "r²SCAN", "starting_structure": "a calculated one from the Alexandria database"}, "ground_state": {"method": "r²SCAN", "program": "our DFT code", "energy_above_hull_meV_per_atom": 31, "magnetic_order": "none"}, "notes_on_the_results": {"notes": ["By Löwdin's projections, In1's p orbital along the axis of Vzz holds 0.81 electrons, and the two across it 0.74 each on average; In2's p orbital along the axis of Vzz holds 0.65 electrons, and the two across it 0.72 each on average. These counts move charge from anions to cations, so they compare only between sites with like neighbours, and to about 0.03 electron. In our tests an imbalance of under 0.2 electron followed the gradient poorly.", "The gradient at Pd1 and Pd2 is what is left of large parts that cancel. In our repeats of gradients over 0.3 × 10²¹ V/m² that passed our other checks, our DFT code's and VASP's sizes differed by over a quarter at 3 of 36 sites of Pd and 12 of 55 of Pt.", "At Sr, Pd1 and Pd2, a coarser mesh of k-points may change the gradient by up to a quarter, or by 0.04 × 10²¹ V/m² where it is small.", "Where the asymmetry is near 1, Vzz's sign and axis say little."]}, "run_times": {"this_property": ["Our DFT code, r²SCAN single point with electric field gradients, 2 runs (18 atoms): 22 s (216 k-points) and 30 s (480 k-points) on 16 vCPUs.", "Our DFT code, r²SCAN single point (18 atoms, 216 k-points): 35 s on 16 vCPUs (Intel Xeon).", "Together these used 23 vCPU-minutes."]}}